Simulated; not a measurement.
{"formula": "Ba2Ti4O9F2", "space_group": "C2/m", "property": "point defect", "of": {"defect": "O vacancy", "site": ["O", "2a", 0, 0, 0]}, "method": {"name": "DD-RSH-CAM supercell at one k-point, with the atoms held where r²SCAN left them after a search in PBEsol, and corrected for its size", "program": "VASP 6.6.1, with our DFT code for the band gap and the permittivities, and pydefect 0.10.1 for the correction", "known_error": "Seven anion vacancies' levels were 0.2 eV from measured ones on average."}, "notes": ["Charges from +2 to 0 were calculated, in a supercell of 85 atoms whose images lie 10.4 Å apart. There, at one mean-value k-point, away from Γ, VASP relaxed eight defect structures with PBEsol, and then, with r²SCAN, the best at each charge that the defect held. A relaxation stops, often at its first step in the second functional, once it is predicted to gain under 4 meV more in the first or 8 meV in the second, and that gain is counted. One that runs out of steps may have up to 50 meV left. The size correction (after Kumagai and Oba) uses a static permittivity of 23 to 61 by axis. Of three sites it is on the one that is lowest at a charge of +2, by 0.17 and 0.43 eV in PBEsol. Its other charges were started only there, and on another site its levels may differ. Of the five sites that O has, only three were calculated.", "The remaining notes are on the crystal's structure and ground state.", "The gap in r²SCAN is typically 20 to 30% too narrow, by our tests."], "caution": "Some of these results are doubtful; see the notes after them.", "structure": {"cell": {"a": 14.779, "b": 3.906, "c": 10.372, "beta": 133.64}, "sites": [["Ba", "4i", 0.4267, 0, 0.1461], ["Ti", "4i", 0.1182, 0, 0.5467], ["Ti", "4i", 0.1665, 0, 0.2333], ["O", "2a", 0, 0, 0], ["O", "4i", 0.0618, 0, 0.6602], ["O", "4i", 0.1194, 0, 0.35], ["O", "4i", 0.3045, 0, 0.7565], ["O", "4i", 0.3536, 0, 0.4359], ["F", "4i", 0.2154, 0, 0.0759]], "relaxed_in": "r²SCAN", "starting_structure": "a guess, made by putting other elements into another crystal's structure, and relaxing or resizing it with learned potentials"}, "values": {"stable_charges": null, "transition_levels": null}, "ground_state": {"method": "r²SCAN", "program": "our DFT code", "energy_above_hull_meV_per_atom": 2, "magnetic_order": "none"}, "notes_on_the_results": {"notes": ["VASP then ran DD-RSH-CAM on two of the defect's structures and on the perfect cell, with the atoms held. Those are the states that were stable in r²SCAN or might become so, and the hybrid hasn't tested any other charge. The valence-band top is the perfect cell's highest level, moved by r²SCAN's step from its k-point to the true top, and the gap of 5.4 eV is DD-RSH-CAM's by our DFT code. DD-RSH-CAM's share of exact exchange falls from 100% at short range to 21% at long range, which is the inverse of the crystal's electronic permittivity, and is half way between at 0.3 Å. Where a band edge is made of d levels whose shell isn't full, DD-RSH-CAM's gap can be far too wide: by 1 to 3 eV in the monoxides from MnO to NiO (Liu et al., 2020, J. Phys.: Condens. Matter 32, 015502). In our tests it is 0.7 eV too wide in TiO₂, whose shell is empty, and in LiCoO₂, whose cobalt has no moment, it is 6.5 eV where HSE06 gives 4.2.", "Its levels in DD-RSH-CAM aren't settled, since at a charge of +1 a carrier has a wide orbital, which in so small a cell gains up to 0.4 eV too much by exchange with itself.", "Counting from the valence-band top, the study from r²SCAN's energies, in HSE06's gap of 4.1 eV, has (+2/+1) not settled; (+1/0) not settled. Not all of that study's levels are settled.", "These further numbers aren't settled. By DD-RSH-CAM's own states, at +2 and +1, (+2/+1) lies 0.55 eV below the conduction-band bottom. The energy of so spread an electron depends on the cell. At its one k-point, the perfect crystal's lowest empty level lies 0.01 eV above the conduction-band bottom, and the electron gains up to 0.37 eV by exchange with itself."]}, "run_times": {"this_property": ["Our DFT code, r²SCAN DFPT permittivity and Born charges with their ground state (17 atoms, 48 k-points, further k-points of its own for the field's response): 14 s on 16 vCPUs (AMD EPYC).", "Our DFT code, RPA@r²SCAN dielectric matrix at one q-point with its ground state (17 atoms, 3 k-points, 904 empty bands, 150 eV screening cutoff): 23 s on 16 vCPUs (Intel Xeon).", "Our DFT code, DD-RSH-CAM single point (17 atoms, 60 k-points): 96 s on 16 vCPUs (Intel Xeon).", "Our DFT code, DD-RSH-CAM's screened stand-in single point with band energies (17 atoms, 60 k-points, bands at 6 k-points): 2.2 min on 16 vCPUs (AMD EPYC).", "Our DFT code, r²SCAN single point (17 atoms, 48 k-points): 12 s on 4 vCPUs (Intel Xeon).", "Our DFT code, HSE06 single point with band energies (17 atoms, 60 k-points, bands at 6 k-points): 3.1 min on 16 vCPUs (Intel Xeon).", "Our DFT code, r²SCAN single point with band energies (17 atoms, 81 k-points, bands at 4 k-points): 19 s on 4 vCPUs (AMD EPYC).", "Our DFT code, r²SCAN DFPT Γ-point phonons, permittivity and Born charges with their ground state (17 atoms, 48 k-points, further k-points of its own for the field's response): 38 s on 16 vCPUs (Intel Xeon).", "pydefect, finite-size charge corrections, 11 runs: 2 to 4 s each on 4 vCPUs, summing to 27 s.", "Its runs, timed or not, include those on the perfect crystal, and the semilocal search for the defect's structures."]}}